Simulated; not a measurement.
{"fragment": "TiCl4", "formula": "TiCl4", "face": "C54-TiSi₂(131)", "about": "Part of a network of reactions for the thermal atomic layer deposition of TiSi2 on itself. The slab was cut from the crystal at rev-vdW-DF2's lattice (a = 4.805, b = 8.267, c = 8.541 Å), and is 7.5 Å thick, with its lowest 50% of atoms held and Si and Ti outermost. In rev-vdW-DF2 its surface energy is 10% above that of the lowest face that was tried, (111), at chemical potentials midway between those of the film's equilibria with its two neighbouring solids. In rev-vdW-DF2's tests of this slab with Cl, CO and an adatom, a finer k-mesh than the energies' moved an energy of adsorption by up to 0.01 eV (0.8%), a wider cell (where the site was the same) by 0.008 eV (0.5%), and more held layers by 0.01 eV (0.7%), where the percentages are of those energies' mean size. By rev-vdW-DF2's static energies this ending would take up more Si even at the film's Si-poor limit, so a lone fragment here binds to a face that would probably be partly covered. The film is taken to be this form of the crystal, though it may grow in another, or be amorphous.", "method": "Plane-wave PAW DFT. rev-vdW-DF2 made the structures and vibrations, from starts that learned potentials proposed, and r²SCAN+rVV10, optB88-vdW and RPBE are single points on those structures. optB88-vdW is close kin to rev-vdW-DF2, so their agreement shows little, and RPBE has no dispersion, so it binds large fragments too weakly. A star marks what is adsorbed. Each fragment is alone in its cell on a clean face, where a film that grows is crowded and rough. Energies are electronic, with no zero-point energy unless they say so. The slab is Ti24Si48, with its lowest 36 atoms held, in a cell of 1.11 nm² by 25 Å, with a dipole correction. Its k-mesh is 2×2 shifted for structures and 3×3 shifted for energies, which are extrapolated from a Gaussian smearing of 0.2 eV. Each energy had a search for lower electronic states. rev-vdW-DF2's also tested for a magnet, and the other methods have spin only where it found one. Free molecules and solids were relaxed in rev-vdW-DF2 too, in cells and meshes of their own, and each method has one cutoff for them and the slab. Atoms count as bonded within 1.22 times the sum of their covalent radii plus 0.1 Å, and hollows of different stacking aren't told apart. Wavenumbers are with the slab held still, so by the reduced mass the stretch of a bond to one of its atoms is too low, by up to about half where that atom is much the lighter.", "search": "The learned potential PET-MAD relaxed 112 starts, which were made by bringing the free molecule down onto the face, and as that could put its centre on the slab, 72 more that were docked. It then tried 96 changes to the lowest. Another learned potential relaxed 144 more starts. DFT relaxed 4 of the proposed structures.", "known_errors": ["Against 9 binding energies of H, O and small molecules on Ru, Rh and Ir, derived from measurements, the mean absolute error was 0.33 eV (29% of the mean size) in rev-vdW-DF2, 0.49 (43%) in r²SCAN+rVV10, 0.33 (29%) in optB88-vdW and 0.29 (25%) in RPBE. In rev-vdW-DF2, all of them were too strong. RPBE's error is mostly that of NH₃ and two alkanes, which it binds too weakly or not at all. In rev-vdW-DF2, 7 differences between them of over 0.2 eV (0.61 on average) were 25% off, and 100% had the right sign. So rev-vdW-DF2 missed our pass mark (0.2 eV and 25%, with differences under 50% off and 85% right in sign). Trends between faces are barely tested. No measured case had a halogen, a precursor or a large ligand, or was on Mo or a compound.", "In all 26 whole reactions that were checked against tabulated enthalpies (of metal halides, carbonyls and RuO₄), all four methods put the way from the gaseous precursor to the film too far uphill, by a mean 1.6 to 1.9 eV a molecule (47% to 57% of the mean size). Their spread doesn't show this error, and how it's shared among the steps is unknown.", "A random 75 early fragments were searched again, about three times as hard and from another seed. In rev-vdW-DF2 that found a state over 0.1 eV lower (3% of a mean formation energy) in 6 of them, by at most 0.8 eV. The larger ones among them had had about 50 to 65 starts on PET-MAD, where later ones have 112."], "first_starts_that_became_something_else_on_PET-MAD": {"TiCl3* + Cl*": 62}, "adsorption_energy_eV": {"reaction": "TiCl4(g) → TiCl4*", "rev-vdW-DF2": -3.29, "r²SCAN+rVV10": -3.49, "optB88-vdW": -3.26, "RPBE": -1.53, "range": "1.96 eV, 68% of their mean size (0.23 eV without RPBE)", "signs": "agree"}, "formation_energy_eV": {"reaction": "Ti(solid) + 4 HCl(g) → TiCl4* + 2 H2(g)", "rev-vdW-DF2": -8.09, "r²SCAN+rVV10": -8.54, "optB88-vdW": -8.32, "RPBE": -6.2, "range": "2.34 eV, 30% of their mean size (0.45 eV without RPBE)", "signs": "agree"}, "desorption": {"about": "Whole, by detailed balance with an ideal gas, assuming that every collision sticks with no barrier, on 15 sites a nm². It may react sooner. The adsorbate's atoms vibrate harmonically on a rigid slab, with imaginary modes and those under 50 cm⁻¹ raised to that, which understates the entropy of what is loosely bound.", "°C": [200, 300, 400], "rev-vdW-DF2_zero_point_change_on_adsorbing_eV": 0.01, "free_energy_of_adsorption_at_10_Pa_eV": {"rev-vdW-DF2": [-1.94, -1.68, -1.41], "r²SCAN+rVV10": [-2.15, -1.88, -1.61], "optB88-vdW": [-1.91, -1.64, -1.38], "RPBE": [-0.19, 0.08, 0.35]}, "log10_rate_constant_per_s": {"rev-vdW-DF2": [-16.9, -11.0, -6.9], "r²SCAN+rVV10": [-19.1, -12.8, -8.4], "optB88-vdW": [-16.6, -10.7, -6.6], "RPBE": [1.8, 4.4, 6.3], "range": [20.9, 17.2, 14.7], "range_without_RPBE": [2.5, 2.1, 1.8]}}, "in_rev-vdW-DF2": {"bonded": "Ti to 2 Si and 3 Ti; Cl to 1 Ti (×3); Cl to 1 Si and 1 Ti", "bonds_to_the_slab_Å": {"Ti1–Si(s)": [2.5, 2.54], "Ti1–Ti(s)": [3.01, 3.06, 3.3], "Cl2–Ti(s)": [2.4], "Cl3–Ti(s)": [2.41], "Cl4–Si(s)": [2.48], "Cl4–Ti(s)": [2.67], "Cl5–Ti(s)": [2.56]}, "own_bonds_Å": {"Ti1–Cl2": 2.43, "Ti1–Cl3": 2.38, "Ti1–Cl4": 2.83, "Ti1–Cl5": 2.34}, "bader_charge_e": -1.11, "bader_charges_e": {"Ti1": 1.45, "Cl2": -0.64, "Cl3": -0.64, "Cl4": -0.64, "Cl5": -0.64}, "work_function_eV": {"clean": 4.38, "with_it": 4.7}, "d_band_centre_of_the_bonded_atoms_when_clean_eV": 1.09, "largest_move_of_a_slab_atom_Å": 0.41, "wavenumbers_cm-1": "68 79 81 98 122 139 149 168 179 200 210 224 273 311 350", "poses_and_their_eV_above_it_on_the_structures_mesh": [["Ti to 2 Si and 3 Ti; Cl to 1 Ti (×3); Cl to 1 Si and 1 Ti", 0.0], ["Ti to 3 Si and 2 Ti; Cl to 1 Ti (×2); Cl to 2 Ti", 0.04], ["Ti to 2 Si and 2 Ti; Cl to 1 Ti (×3)", 0.05]], "structure_Å": "Ti1 0.00 0.00 1.64; Cl2 0.64 2.23 2.39; Cl3 -2.28 0.02 2.35; Cl4 -0.51 -2.78 1.75; Cl5 2.21 -0.69 2.02; Si(s) -0.49 0.93 -0.67; Ti(s) 2.09 -0.27 -0.51; Ti(s) 1.13 2.67 0.08; Ti(s) -2.55 -0.44 0.01; Si(s) -0.12 -1.51 -0.34; Ti(s) -1.59 -3.53 -0.57"}, "run_times": ["a search for a fragment's poses with the learned potential PET-MAD (77 atoms): 1,008 s on 16 vCPUs (Intel Xeon).", "relaxations with a learned potential, and not DFT (77 atoms): 21 s on one shared H100.", "rev-vdW-DF2 relaxation of a slab, 5 runs (72 to 77 atoms): 31 to 201 s each on 16 vCPUs (AMD EPYC, Intel Xeon).", "rev-vdW-DF2 single point on a slab, with a search for lower electronic states, 4 runs (72 to 77 atoms): 14 to 392 s each on 16 vCPUs (AMD EPYC).", "r²SCAN+rVV10 single point on a slab, with a search for lower electronic states, 2 runs (72 to 77 atoms): 104 to 219 s each on 16 vCPUs (AMD EPYC).", "optB88-vdW single point on a slab, with a search for lower electronic states, 2 runs (72 to 77 atoms): 30 to 31 s each on 16 vCPUs (AMD EPYC).", "RPBE single point on a slab, with a search for lower electronic states, 2 runs (72 to 77 atoms): 40 to 49 s each on 16 vCPUs (Intel Xeon).", "rev-vdW-DF2 force constants of an adsorbate by finite differences in the DFT code (77 atoms): 361 s on 16 vCPUs (AMD EPYC)."]}